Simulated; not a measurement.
{"formula": "SrMoO4", "space_group": "I4_1/a", "property": "a calculation that gave no result", "of": "the paramagnet's gap, local moments and mass enhancement, from its d electrons' repulsion", "method": {"name": "DFT+DMFT, starting from the crystal as relaxed in r²SCAN", "program": "Quantum ESPRESSO 7.5", "settings": {"double_counting": "following", "kelvin": 600, "anion_u": true}, "in_general": "Dynamical mean-field theory solves open d shells' density–density repulsion by quantum Monte Carlo, without magnetic order, spin–orbit coupling or correlations between atoms. It starts from DFT, with a fixed U lowering anions' p levels. U is from linear response (±0.5 eV), and J 70% of the atom's. Gaps are mostly within 1 eV of measurement (Fe₂O₃'s is nearly doubled), γ within about threefold. Some Mott insulators stay metallic. Its bands are r²SCAN's, or PBEsol's if that loop fails, lets a d count run away or loses a high spin. In our tests its gaps on r²SCAN's and PBEsol's bands differed by up to about 0.8 eV, either way. On r²SCAN's its γ was lower in 9 of 10 metals, typically by 15%, and so further below measurement in 8. On r²SCAN's bands over a third of the high-spin oxides of Mn, Fe and Co didn't settle, and so got no values. On PBEsol's, the fluoride MnF₂'s gap is 2 to 4 eV too narrow. Quantum ESPRESSO gives the bands and U. TRIQS gives the orbitals and lattice sums, and w2dynamics the Monte Carlo, which TRIQS repeats. Our own scripts run the loop, fit the self-energy, and derive gaps, masses and γ."}, "notes": ["Its times may leave out other runs that it had begun."], "structure": {"origin_choice": 2, "cell": {"a": 5.411, "c": 11.987}, "sites": [["Sr", "4a", 0, 0.25, 0.125], ["Mo", "4b", 0, 0.25, 0.625], ["O", "16f", 0.138, 0.0137, 0.7065]], "relaxed_in": "r²SCAN", "starting_structure": "a measured one from the Crystallography Open Database"}, "notes_on_the_results": {"notes": ["In PBEsol without spin, the d shell of Mo has under 0.25 states in the nearest 1.5 eV of the filled bands or of the empty ones. That is this method's cut-off, so it finds no open shell to correlate."]}, "run_times": {"this_calculation": ["Quantum ESPRESSO, PBEsol ground state with its orbital projections (12 atoms): 17 s on 16 vCPUs (AMD EPYC)."]}}